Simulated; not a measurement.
{"formula": "MnFe4SiB2", "space_group": "I4/mcm", "property": "surface energy and work function", "of": {"face": "(0 0 1)", "termination": "half a plane of Si, with 2 Fe at 1.13 Å beneath it as cut"}, "method": {"name": "r²SCAN on a slab", "program": "dft", "known_error": "In our r²SCAN tests on four faces of Fe and Ni, work functions were 0.25 to 1.0 eV too low, and Fe's mean surface energy matched measurement; other magnets' are untested."}, "notes": ["The slab was started in the crystal's magnetic order, and no other was tried at the face.", "The surface stress is rough: in our test on one face of a metal, it went from 0.8 to 1.9 N/m with the mesh and the thickness.", "The moments are sizes, for each element's outermost atoms, however deep those lie. Each is within a sphere whose radius is about 0.4 of its atom's shortest bond, so a change in that bond at the face changes the value by that alone.", "The cut leaves half of one plane on each side, and a face that ends in a whole plane can have very different values.", "The cut breaks 38.9 Fe–Fe (2.61 to 2.93 Å), 25.9 Fe–Si (2.36 Å) and 6.5 Mn–Si (2.56 Å) bonds per nm², for the two new faces together.", "The slab is bare and stoichiometric. A learned potential (PET-OMat) chose its cut and starting positions, from which r²SCAN relaxed it. A reconstruction may have been missed, and no other thickness was tried.", "The remaining notes are on the crystal's structure and ground state.", "r²SCAN puts the magnetic metals Cr, Fe and Co too low in energy beside many of their compounds, so one that has been made can seem unstable, most of all where that element is among its competing phases.", "r²SCAN can give a metal moments that are too large, or that the real one lacks, and can choose the wrong order."], "structure": {"cell": {"a": 5.557, "c": 10.23}, "sites": [["Mn", "4c", 0, 0, 0], ["Fe", "16l", 0.167, 0.667, 0.1393], ["Si", "4a", 0, 0, 0.25], ["B", "8h", 0.3805, 0.8805, 0]], "relaxed_in": "r²SCAN", "starting_structure": "a calculated one from the Materials Project", "slab": {"atoms": 96, "thickness_A": 15.3, "surface_cell": {"a": 7.86, "b": 7.86, "gamma": 90.0}}}, "values": {"surface_energy_J_per_m2": 2.45, "work_function_eV": 4.7, "tensile_surface_stress_averaged_over_directions_N_per_m": 2.2, "outer_atoms_move_out_from_slab_middle_A": {"Si": -0.03}, "moment_within_spheres_of_topmost_atoms_μB": {"Fe": {"least": 1.77, "greatest": 2.56}, "Mn": 2.56}, "their_moment_within_spheres_in_the_crystal_μB": {"Fe": 2.22, "Mn": 2.59}}, "ground_state": {"method": "r²SCAN", "program": "dft", "energy_above_hull_meV_per_atom": 31, "magnetic_order": "ferromagnetic"}, "notes_on_the_results": {"notes": ["Another cut of this face gives 2.53 J/m², as the mean of its two sides."]}, "run_times": {"this_property": ["The learned potential PET-OMat, first guess at the structure, which DFT may not use (16 atoms): 9 s on 4 vCPUs (Intel Xeon).", "The learned potential PET-OMat, screening and relaxations of candidate slabs, 3 runs (at most 96 atoms): from 56 s (1 face) to 2.1 min (13 faces) on 16 vCPUs, summing to 4.8 min.", "r²SCAN relaxation in a fixed cell, 5 runs (spin-polarised, cell with vacuum): from 91 s (48 atoms, 49 k-points, 5 steps) to 5.2 min (96 atoms, 28 k-points, 6 steps) on 16 vCPUs (AMD EPYC), summing to 16 min.", "r²SCAN single point, 10 runs (spin-polarised): from 63 s (16 atoms, 1,300 k-points) to 7.7 min (96 atoms, 50 k-points, cell with vacuum) on 16 vCPUs (AMD EPYC), summing to 29 min.", "Together these used 13 vCPU-hours.", "These runs were for 5 cuts of its faces together."]}}